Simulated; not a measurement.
{"material": "amorphous SiO₂/largely crystalline HfO₂ with an oxide layer of 75% Y and 25% Lu", "family": "dipole layers between amorphous silica and largely crystalline hafnia", "design": {"dopant": "Y", "codopant": "Lu", "share": 25}, "added_cations_1e14_per_cm2": {"Lu": 1.81, "Y": 5.44}, "method": "Learned potentials made this structure. NEP89 quenched the two films, and PET-MAD relaxed them, and then, with every mass set to 25 u, melted the middle of the stack at 5000 K, held it at 3200 K for 4.5 ps, cooled it to 1400 K in 9 ps and then to 100 K, and relaxed it. r²SCAN at 500 eV (PAW, Γ point, dipole correction) then relaxed it for up to 12 steps, towards 0.12 eV/Å. Atoms tagged 0 stayed where the potentials put them, and those tagged 2 moved as one body. The undoped stacks' and crystalline oxides' values were calculated beforehand in the DFT code, with the same PAW files. A threshold shift is the vacuum step of a blank, which is the same stack with a layer of HfO₂, less this stack's.", "check_against_measurements": "This method missed its check: for six elements, differences between mean shifts were 0.32 V off, where 0.25 was allowed and predicting no change gives 0.44. That supports a large change's direction, and not its size. The other quantities are unchecked. No measured shift was compared for Lu. Measured with Y alone, in other stacks: −0.14 V for 0.1 nm of its oxide, and −0.22 V for 0.7 nm (Zheng et al., IEEE Transactions on Electron Devices, 2022).", "limits": "There is no silicon channel, gate metal or fixed charge, and the layer was put at the interface by hand. The potentials have no explicit long-range electrostatics. PET-MAD's energies favour large dipoles more than r²SCAN's do, so it probably exaggerates differences between layers. The slab's free faces can set its gap. The melt's height is fixed by an assumed volume for each oxide, which the added thickness mostly repeats.", "note": "This is one small glass. Its step scatters from glass to glass by 0.6 to 1.2 V, depending on the layer, so only the mean of many is a prediction. A state's shares are as the DFT code divides it among the atoms, and another division would give other shares.", "zero_of_the_shifts": "The blank only adds HfO₂ to HfO₂, which should shift nothing, yet its vacuum step lies 0.26 ± 0.05 V from that of the stack with no layer, for an unknown cause. So the zero of these shifts is unsure by about that much, and those from the blank were mostly more negative than the measured ones.", "threshold_shift_of_all_cells_V": {"mean": -0.288, "standard_error": 0.077, "cells": 128, "mean_from_the_stack_with_no_layer": -0.024}, "r2SCAN": {"vacuum_step_hafnia_less_silica_eV": -0.137, "slab_gap_eV": 4.219, "highest_filled_state_shares": {"O": 0.96, "Si": 0.0, "Hf": 0.04, "Y": 0.0, "Lu": 0.0}, "lowest_empty_state_shares": {"O": 0.63, "Si": 0.16, "Hf": 0.14, "Y": 0.05, "Lu": 0.01}, "threshold_shift_V": -0.831, "largest_force_left_eV_per_angstrom": 0.423, "dopants": {"Lu": {"effective_coordination_number": 4.58, "oxygen_bond_angstrom": 2.161, "share_of_its_oxygens_on_Si": 0.2, "share_of_its_oxygens_on_Hf": 0.6}, "Y": {"effective_coordination_number": 5.74, "oxygen_bond_angstrom": 2.296, "share_of_its_oxygens_on_Si": 0.42, "share_of_its_oxygens_on_Hf": 0.62}}, "Si_O_Si_bridges": 42, "oxygens_on_one_Si": 12, "O_O_bonds": 0}, "structure_from_the_learned_potentials": {"cell_angstrom": [10.5, 10.5, 29.0], "elements": "O O O Si O O Si O O Si Si Si O O Si Si O Si O Si O Si Si Si O O Si O Si O O O Si Si O O Si O O Si O O Si O O O O O O O O O O Si O Si Si O O Si O O O O O O O O Si O O O O Hf Hf O O O O O O O O Hf Hf O O Hf O O O Hf O O O O Hf Hf O O O O Hf O Hf O O O Hf O Hf Hf O O O O O Hf Hf Hf O O O Hf Hf O O Hf O Hf O O O Hf O Hf O O O O Hf O Hf O O Y O O O O Lu O O O O Y O Y Y O Lu Y O Y", "tags": "01101111001111000100001000001101110101111011110100001100111001111000101021211221222121121211111111222211122221221211122112212211122222112112221111111111111111111111", "positions_angstrom": [[9.99, 1.163, 5.405], [5.011, 4.203, 12.473], [5.539, 0.664, 12.876], [6.334, 0.602, 7.195], [10.468, 8.468, 9.318], [8.998, 7.167, 11.4], [7.817, 6.065, 11.175], [0.421, 9.252, 11.511], [8.33, 4.993, 7.898], [7.31, 4.896, 9.162], [0.029, 1.765, 9.33], [4.256, 8.742, 9.893], [6.736, 1.371, 10.786], [0.482, 2.794, 10.497], [10.016, 8.405, 7.786], [2.273, 7.023, 7.015], [2.165, 5.665, 6.117], [4.052, 7.999, 12.836], [5.89, 4.426, 8.481], [10.462, 2.546, 6.194], [2.137, 4.033, 8.186], [7.879, 7.685, 5.972], [6.233, 4.766, 13.386], [8.198, 4.75, 6.281], [9.816, 9.944, 7.285], [5.176, 10.099, 6.643], [4.969, 8.501, 6.865], [7.59, 0.715, 6.176], [3.823, 3.693, 11.521], [6.957, 6.393, 9.824], [8.616, 7.689, 7.409], [3.264, 6.691, 13.382], [0.86, 4.03, 11.499], [9.284, 8.748, 11.69], [2.608, 6.528, 8.54], [8.126, 4.507, 10.552], [9.007, 10.452, 5.96], [2.34, 3.734, 12.234], [3.693, 4.648, 10.212], [7.752, 0.446, 9.931], [3.1, 9.346, 13.004], [3.49, 7.952, 6.42], [7.343, 9.821, 16.778], [8.273, 9.657, 10.796], [9.003, 1.381, 9.642], [4.182, 2.156, 11.115], [8.546, 9.016, 5.208], [10.36, 4.392, 12.702], [6.987, 0.029, 8.56], [0.841, 7.789, 7.064], [8.214, 6.169, 5.438], [1.482, 3.083, 5.833], [4.464, 7.815, 11.223], [5.245, 0.946, 11.298], [6.249, 7.796, 6.127], [5.566, 3.624, 7.082], [2.402, 5.139, 9.356], [5.25, 8.326, 13.894], [0.987, 0.459, 9.523], [2.477, 4.132, 6.601], [10.492, 2.224, 7.777], [7.027, 5.962, 12.583], [4.803, 10.213, 10.346], [2.614, 8.949, 9.751], [8.733, 9.155, 16.362], [5.664, 2.043, 7.395], [4.088, 3.887, 6.454], [4.992, 8.235, 8.454], [1.104, 9.429, 9.997], [6.736, 4.058, 6.034], [1.173, 5.247, 10.423], [9.41, 3.754, 5.851], [3.515, 0.394, 21.778], [3.389, 1.97, 18.78], [2.102, 5.65, 22.263], [1.545, 7.303, 18.109], [1.725, 9.15, 20.111], [8.723, 2.152, 23.743], [8.725, 9.148, 23.744], [4.321, 7.141, 18.732], [0.987, 0.401, 21.978], [6.238, 3.902, 21.978], [0.665, 9.151, 23.79], [8.345, 5.233, 17.368], [10.019, 0.4, 23.37], [4.898, 2.113, 20.125], [3.313, 5.637, 16.376], [2.103, 9.15, 22.263], [9.191, 6.74, 18.428], [8.724, 5.652, 23.745], [0.729, 7.592, 14.757], [0.475, 3.755, 19.844], [1.903, 2.186, 20.169], [8.78, 3.325, 16.461], [7.378, 0.511, 17.97], [1.598, 3.883, 18.177], [6.275, 7.342, 19.02], [0.482, 0.367, 19.495], [8.766, 7.395, 21.786], [3.473, 9.148, 23.736], [8.767, 0.396, 21.787], [0.665, 2.151, 23.791], [2.723, 5.625, 18.358], [6.718, 9.063, 20.093], [6.987, 1.525, 14.118], [6.239, 0.403, 21.978], [3.514, 3.898, 21.78], [0.986, 3.9, 21.975], [4.766, 7.4, 23.365], [10.191, 1.218, 17.606], [7.355, 9.152, 22.271], [2.101, 2.152, 22.263], [2.016, 0.532, 18.141], [5.913, 2.151, 23.791], [6.786, 5.668, 20.087], [4.251, 4.205, 18.724], [3.449, 2.384, 16.831], [4.766, 0.4, 23.363], [10.019, 3.9, 23.369], [9.416, 3.677, 14.521], [7.322, 2.168, 20.08], [0.988, 7.4, 21.977], [6.24, 7.402, 21.98], [5.957, 3.818, 19.763], [4.766, 3.9, 23.364], [5.913, 5.65, 23.792], [6.332, 8.658, 17.342], [8.631, 2.25, 18.272], [9.289, 4.157, 18.85], [7.353, 2.152, 22.27], [3.472, 2.149, 23.734], [3.474, 5.652, 23.735], [0.666, 5.649, 23.79], [10.019, 7.4, 23.369], [9.22, 9.003, 13.276], [0.149, 7.585, 19.568], [3.516, 7.396, 21.778], [9.905, 2.006, 19.96], [9.784, 9.32, 19.361], [8.764, 3.899, 21.787], [7.354, 5.651, 22.272], [5.913, 9.153, 23.791], [6.154, 0.453, 19.694], [1.438, 5.638, 20.119], [7.355, 3.604, 13.632], [5.063, 3.866, 16.45], [5.488, 2.264, 15.09], [4.53, 0.189, 18.626], [5.665, 5.3, 14.787], [6.517, 6.113, 17.32], [9.176, 7.716, 14.992], [8.935, 5.659, 15.436], [1.979, 0.586, 14.898], [6.662, 10.48, 15.435], [0.83, 3.752, 15.182], [5.02, 7.26, 15.824], [6.787, 3.553, 17.95], [1.849, 5.7, 14.629], [3.072, 9.042, 18.248], [8.994, 1.75, 14.225], [1.33, 1.984, 16.354], [4.184, 0.018, 14.792], [3.674, 8.929, 16.164], [1.092, 9.52, 13.77]]}, "structure_after_r2SCAN": {"cell_angstrom": [10.5, 10.5, 29.0], "elements": "O O O Si O O Si O O Si Si Si O O Si Si O Si O Si O Si Si Si O O Si O Si O O O Si Si O O Si O O Si O O Si O O O O O O O O O O Si O Si Si O O Si O O O O O O O O Si O O O O Hf Hf O O O O O O O O Hf Hf O O Hf O O O Hf O O O O Hf Hf O O O O Hf O Hf O O O Hf O Hf Hf O O O O O Hf Hf Hf O O O Hf Hf O O Hf O Hf O O O Hf O Hf O O O O Hf O Hf O O Y O O O O Lu O O O O Y O Y Y O Lu Y O Y", "tags": "01101111001111000100001000001101110101111011110100001100111001111000101021211221222121121211111111222211122221221211122112212211122222112112221111111111111111111111", "positions_angstrom": [[9.99, 1.163, 5.405], [5.039, 4.252, 12.178], [5.421, 0.445, 12.754], [6.334, 0.602, 7.195], [10.436, 8.433, 9.317], [8.996, 7.14, 11.392], [7.848, 6.016, 11.183], [0.451, 9.13, 11.532], [8.33, 4.993, 7.898], [7.31, 4.896, 9.162], [-0.004, 1.723, 9.314], [4.2, 8.703, 9.839], [6.674, 1.336, 10.77], [0.513, 2.752, 10.446], [10.016, 8.405, 7.786], [2.273, 7.023, 7.015], [2.165, 5.665, 6.117], [4.023, 7.873, 12.694], [5.89, 4.426, 8.481], [10.462, 2.546, 6.194], [2.137, 4.033, 8.186], [7.879, 7.685, 5.972], [6.194, 4.585, 13.246], [8.198, 4.75, 6.281], [9.816, 9.944, 7.285], [5.176, 10.099, 6.643], [4.969, 8.501, 6.865], [7.59, 0.715, 6.176], [3.797, 3.647, 11.401], [6.944, 6.365, 9.864], [8.616, 7.689, 7.409], [2.947, 6.741, 13.233], [0.826, 4.003, 11.407], [9.297, 8.739, 11.695], [2.608, 6.528, 8.54], [8.162, 4.483, 10.521], [9.007, 10.452, 5.96], [2.325, 3.763, 12.179], [3.65, 4.605, 10.119], [7.736, 0.446, 9.939], [3.211, 9.274, 12.879], [3.49, 7.952, 6.42], [6.879, 9.301, 16.503], [8.31, 9.665, 10.777], [8.957, 1.42, 9.627], [4.099, 2.09, 11.072], [8.546, 9.016, 5.208], [10.345, 4.373, 12.615], [6.987, 0.029, 8.56], [0.841, 7.789, 7.064], [8.214, 6.169, 5.438], [1.482, 3.083, 5.833], [4.401, 7.695, 11.086], [5.171, 0.871, 11.223], [6.249, 7.796, 6.127], [5.566, 3.624, 7.082], [2.365, 5.147, 9.328], [5.287, 7.815, 13.684], [0.912, 0.402, 9.53], [2.477, 4.132, 6.601], [10.492, 2.224, 7.777], [7.155, 5.816, 12.644], [4.738, 10.179, 10.235], [2.568, 8.924, 9.676], [8.168, 8.475, 16.074], [5.664, 2.043, 7.395], [4.088, 3.887, 6.454], [4.992, 8.235, 8.454], [1.074, 9.379, 10.02], [6.736, 4.058, 6.034], [1.125, 5.246, 10.374], [9.41, 3.754, 5.851], [3.054, -0.144, 21.381], [2.921, 1.515, 18.365], [1.641, 5.113, 21.866], [1.074, 6.797, 17.728], [1.298, 8.645, 19.71], [8.262, 1.614, 23.345], [8.264, 8.61, 23.346], [3.803, 6.641, 18.34], [0.526, -0.136, 21.58], [5.777, 3.365, 21.581], [0.204, 8.614, 23.392], [7.889, 4.765, 17.064], [9.558, -0.137, 22.973], [4.398, 1.603, 19.725], [2.919, 5.171, 15.988], [1.642, 8.613, 21.866], [8.711, 6.2, 18.195], [8.263, 5.115, 23.348], [0.32, 6.926, 14.491], [0.072, 3.21, 19.449], [1.452, 1.627, 19.791], [8.309, 2.793, 16.079], [6.976, -0.044, 17.714], [1.266, 3.245, 17.809], [5.756, 6.832, 18.71], [0.021, -0.155, 19.13], [8.305, 6.858, 21.388], [3.012, 8.611, 23.339], [8.306, -0.141, 21.39], [0.203, 1.614, 23.394], [2.27, 5.155, 17.951], [6.23, 8.55, 19.726], [6.833, 1.236, 14.003], [5.778, -0.134, 21.58], [3.052, 3.36, 21.382], [0.524, 3.363, 21.578], [4.305, 6.863, 22.967], [9.694, 0.662, 17.243], [6.894, 8.614, 21.873], [1.64, 1.614, 21.865], [1.548, 0.062, 17.743], [5.451, 1.614, 23.394], [6.303, 5.145, 19.722], [3.811, 3.727, 18.341], [3.132, 1.802, 16.368], [4.305, -0.138, 22.966], [9.558, 3.363, 22.972], [9.163, 3.355, 14.279], [6.832, 1.653, 19.704], [0.527, 6.862, 21.58], [5.778, 6.865, 21.582], [5.482, 3.296, 19.418], [4.305, 3.363, 22.967], [5.452, 5.113, 23.395], [5.742, 8.237, 17.023], [8.176, 1.738, 17.927], [8.938, 3.624, 18.418], [6.892, 1.614, 21.872], [3.01, 1.611, 23.336], [3.012, 5.114, 23.337], [0.205, 5.112, 23.392], [9.557, 6.862, 22.972], [9.174, 8.912, 13.267], [-0.283, 7.068, 19.232], [3.054, 6.859, 21.381], [9.444, 1.488, 19.594], [9.346, 8.786, 19.011], [8.302, 3.362, 21.39], [6.893, 5.114, 21.874], [5.452, 8.616, 23.394], [5.65, -0.066, 19.327], [1.022, 5.093, 19.708], [7.184, 3.32, 13.37], [4.672, 3.543, 16.156], [5.231, 2.045, 14.79], [4.065, -0.292, 18.19], [5.464, 4.997, 14.593], [6.061, 5.673, 17.033], [8.758, 7.238, 14.555], [8.528, 5.197, 15.203], [1.641, 0.282, 14.565], [6.326, 10.196, 15.247], [0.532, 3.383, 14.997], [4.592, 6.91, 15.508], [6.379, 3.105, 17.625], [1.543, 5.228, 14.161], [2.587, 8.573, 17.828], [8.836, 1.451, 13.872], [0.84, 1.515, 16.031], [3.845, 0.1, 14.768], [3.075, 8.588, 15.667], [1.303, 8.802, 13.839]]}, "run_times": ["melt and quench of 2 cells with the learned potential PET-MAD, 64 runs (164 atoms): 2,551 to 5,134 s each on 4 vCPUs (AMD EPYC, Intel Xeon).", "r²SCAN relaxation, 128 runs (164 atoms): 140 to 786 s each on 16 vCPUs (AMD EPYC, Intel Xeon).", "HSE06 single point, 4 runs (164 atoms): 558 to 772 s each on 16 vCPUs (AMD EPYC)."]}